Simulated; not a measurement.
{"formula": "KGd(CO3)F2", "space_group": "Fddd", "property": "band gap", "method": {"name": "HSE06, without phonons or spin–orbit coupling", "program": "dft"}, "notes": ["The least direct gap is taken within one spin.", "HSE06's band edges were sought on its k-mesh, at points where the ground state's bands lie at or near their edges, and where its own levels pointed to a narrower gap. So a place that symmetry doesn't fix is usually taken from those bands, and is only rough.", "HSE06 with spin–orbit coupling isn't set up here for magnets.", "Coordinates of k are in the reciprocal axes of the conventional cell.", "The remaining notes are on the crystal's structure and ground state.", "r²SCAN can choose the wrong magnetic order, or give one to a crystal that really has none."], "caution": "The crystal's structure or ground state is in some doubt; see the notes after the results.", "values": {"band_gap_eV": 6.82, "gap_type": "indirect", "valence_top_at": "near k = (0, 0, 0.67)", "conduction_bottom_at": "Γ", "least_direct_gap_eV": 6.86, "least_direct_gap_at": "Γ", "band_gap_with_spin_orbit_eV": null}, "structure": {"origin_choice": 2, "cell": {"a": 6.992, "b": 11.133, "c": 21.879}, "sites": [["K", "16g", 0.125, 0.125, 0.0428], ["Gd", "16f", 0.125, 0.4423, 0.125], ["C", "16g", 0.125, 0.125, 0.503], ["O", "16g", 0.125, 0.125, 0.5625], ["O", "32h", 0.035, 0.3755, 0.0255], ["F", "32h", 0.0605, 0.0197, 0.8909]], "relaxed_in": "r²SCAN", "starting_structure": "a measured one from the Crystallography Open Database"}, "ground_state": {"method": "r²SCAN", "program": "dft", "energy_above_hull_meV_per_atom": 0, "band_gap_eV": 4.44, "magnetic_order": "ferromagnetic", "kind_of_order_is_decided_in_this_method": false}, "notes_on_the_results": {"notes": ["At their nearest, the two edges' k-points lie 0.19 Å⁻¹ apart.", "Both edges belong to the majority spin.", "The remaining notes are on the crystal's structure and ground state.", "The magnetic order is undecided, since the lowest states are too close to rank with confidence.", "The gap depends on the order: in r²SCAN and on the same k-points, another state, with opposed spins and no net moment, has a gap that is 0.11 eV wider."], "on_the_method": {"known_error": "In our tests on 19 crystals other than halides to which it gave over 6 eV, HSE06 missed the measured gap, mostly an edge of absorption, by 0.65 eV on average, and was usually too narrow."}}, "run_times": {"this_property": ["HSE06 single point with band energies (32 atoms, 15 k-points, bands at 7 k-points, spin-polarised): 88 s on 16 vCPUs (AMD EPYC)."]}}